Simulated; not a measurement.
{"film": "amorphous In–Zn oxide (In:Zn = 1:5)", "defect": "one H in an oxygen vacancy", "method": "Plane-wave PAW DFT in VASP 6.6.1, with the potentials In_d, Ga_d_GW, Zn, O and H, at 450 eV, in a periodic amorphous cell of about 72 metal atoms, made self-consistent at the one k-point (¼, ¼, ¼). Each run begins with a rough one in PBEsol, which in a charged cell gives a BRMIX warning, as it starts from neutral atoms. Every run is a single point at a structure that r²SCAN relaxed in our DFT code, in a cell that a learned potential had quenched. A defect's structure is a minimum from a search about one site. It needn't be the lowest there, nor its charge the stable one. The cell has one defect for about 100 O, and a uniform background cancels any charge. Its O are matched to the perfect film's by the least movement, which also names any vacant site, and a distance from the defect is from the nearest of that site and its H. r²SCAN and LAK are meta-GGAs, and HSE06 is a screened hybrid. A hyperfine coupling, as ESR or ENDOR sees it, is between the cell's one unpaired electron and a nucleus, with the atoms at rest, scalar relativity and no spin–orbit coupling. It has an isotropic (Fermi contact) part and a dipolar one, and its principal values include both. The core's polarisation is included for O, and left out for the metals. The nuclear g-factors are 5.586 for ¹H, −0.758 for ¹⁷O, 1.231 for ¹¹⁵In, 1.344 for ⁶⁹Ga and 0.350 for ⁶⁷Zn, from PySCF's table. An atom's spin is that within its own sphere, so the atoms' spins add up to less than one, and H's small sphere holds only about 37% of a neutral H atom's. The spread is the share of the atoms over which the spin lies, by the participation ratio of their spins' sizes. The pattern's standard deviation is that in field of all the ESR lines together, resolved splittings included, from the couplings of all the cell's In, Ga and H, taken as those isotopes, over all directions, at a g of 2 and in a much greater field. It isn't one line's width, and where one nucleus gives most of it, ESR may see separate lines. In, Ga and Zn count as bonded to O within 2.65, 2.35 and 2.5 Å, and to H within 2.45, 2.2 and 2.25, and H to O within 1.3.", "film's_making": "The film is modelled by 6 cubic, periodic and stoichiometric cells of 150 atoms, with no surface and no hydrogen of their own. A learned potential cooled each from a melt, at 30 K/ps from 1,900 to 700 K, at no pressure. Most compositions were cooled more slowly, but those like this one then tend to crystallise. 2 more of this film's cells were dropped for beginning to crystallise. r²SCAN relaxed the cells to zero pressure, though a cube keeps a shear stress of about 1 GPa, and aged them: it put a vacancy (neutral, and +2) or a proton at each O, or a hydride beside each metal atom, relaxed, undid that and relaxed again, and kept any form that was over 0.04 eV lower with no O–O or metal–metal bond. A wider search can still find lower ones. A sputtered or ALD film isn't made so, and its structure may differ.", "known_errors": "Such a form is almost never the stable one, and many sites have none. Of about 2,100, 99% lay over the mean of the two neighbouring charges in HSE06, and a neutral H atom by 1.7 to 3.2 eV. In eight small radicals in r²SCAN, each element's largest principal values were on average within 3% of those of PySCF with all electrons. In another, whose spin lies in a p orbital of O, r²SCAN's isotropic part there was 50% too large, and HSE06's 4%. At a Zn with spin in its d shell, the core's term that is left out can exceed the isotropic coupling. In six defects' cells in r²SCAN, four k-points moved the largest isotropic coupling by at most 3%, though in three the gap closed, so a larger cell, which wasn't tried, might not hold the electron so. LAK's and HSE06's values are at r²SCAN's structure, and would differ at their own. No second code has repeated a film.", "lab_check": "Against the largest principal values at ten nuclei, of interstitial Zn in ZnSe, H in CaF₂, muonium in MgO and the radicals ZnH, GaO and InO, HSE06's median miss was 5%, with eight within 30%, which passes our bars of 15% and three quarters. r²SCAN's was 5%, and LAK's 6%. But the only Ga and In among them, in GaO and InO, were 46 and 68% too small in HSE06, 30 and 44% in r²SCAN, and 10 and 12% in LAK. We found no measured coupling of a vacancy, or in a film.", "series": "Hyperfine couplings: single H atoms in oxygen vacancies in amorphous In–Zn oxide (In:Zn = 1:5)", "cell": {"name": "cell 1, site 141", "atoms_with_no_defect": "In12 Zn60 O78", "side_Å": 12.31, "film's_density_g/cm³": 5.92}, "charge": "0", "hydrogen_is": "H on metal", "metals_about_the_vacant_site_in_the_perfect_film": "In3", "atoms_within_4_Å_of_the_defect_or_described_below,_by_their_numbers_in_this_cell,_xyz_in_Å": "the vacant site: -1.00 0.37 0.60; H 149: 0.00 0.00 0.00; In 7: 0.88 0.58 1.47; In 6: -0.13 -0.56 -1.84; In 2: -2.98 0.34 1.59; O 91: 0.02 1.70 -2.17; O 123: 0.31 -1.00 2.66; O 112: 0.65 2.63 0.90; O 101: -0.25 -2.54 -1.27; O 136: 2.00 -0.40 -2.06; O 132: -2.21 -0.03 -2.15; O 122: 2.77 -0.63 1.18; Zn 59: 3.07 0.43 -0.65; O 110: -3.11 2.76 1.50; Zn 21: 0.53 3.16 -0.98; O 140: -2.30 0.61 3.70; In 10: -1.17 3.72 1.45; O 137: -3.46 -2.03 -0.14; O 115: -4.53 0.75 0.10; Zn 54: 1.79 -2.16 2.27; Zn 19: -1.88 1.93 -2.57; Zn 63: -0.73 -0.48 4.15; Zn 51: 1.78 1.38 -3.01; Zn 25: -4.00 2.60 -0.23; Zn 24: -2.05 -3.16 -0.86; In 5: -4.16 -0.54 -1.51; O 85: 2.15 1.54 2.91; In 8: 1.61 -3.46 -1.01; Zn 55: -4.04 4.40 2.41; Zn 22: 5.75 1.36 0.15", "about_this_form": ["In r²SCAN this form's highest filled level lies over the conduction edge or within 0.3 eV of it, so in a larger cell the band may take its electrons.", "The perfect film here is a lower form of the cell, to which the search for this defect led."], "electrons": "one more than O²⁻, OH⁻, H⁻ and H₂ need", "spin's_spread": {"r²SCAN": 0.033, "LAK": 0.032, "HSE06": 0.025}, "atom_with_the_most_spin_in_its_sphere": {"r²SCAN": "In 2", "LAK": "In 2", "HSE06": "In 2"}, "nuclei,_which_are_any_H_and_the_atoms_with_the_most_spin_or_contact_density": [{"nucleus": "¹H of atom 149", "neighbours_(and_how_many_O_each_metal_has)": "In at 1.81 Å (4 O), In at 1.92 Å (5 O); nearest O at 2.75 and 2.85 Å", "spin_in_s,_p_and_d": {"r²SCAN": "0.011 0.000 0.000", "LAK": "0.012 0.000 0.000", "HSE06": "0.009 0.000 0.000"}, "isotropic_coupling_MHz": {"r²SCAN": 44.7, "LAK": 48.4, "HSE06": 35.1}, "principal_values_MHz": {"r²SCAN": [41.7, 42.5, 49.7], "LAK": [45.4, 46.3, 53.5], "HSE06": [31.8, 32.5, 40.9]}}, {"nucleus": "¹¹⁵In of atom 2", "neighbours": "O at 2.14, 2.19, 2.23 and 2.42 Å; nearest metal Zn at 3.07 Å", "from_the_defect_Å": 2.22, "in_the_perfect_film": "O at 2.10, 2.14, 2.15, 2.19 and 2.32 Å; nearest metal Zn at 3.04 Å", "moved_from_there_Å": 0.13, "spin_in_s,_p_and_d": {"r²SCAN": "0.196 0.079 0.000", "LAK": "0.211 0.084 -0.004", "HSE06": "0.234 0.077 0.003"}, "isotropic_coupling_MHz": {"r²SCAN": 6238, "LAK": 6540, "HSE06": 6745}, "principal_values_MHz": {"r²SCAN": [6158, 6161, 6395], "LAK": [6450, 6454, 6715], "HSE06": [6660, 6664, 6912]}}, {"nucleus": "¹⁷O of atom 140", "neighbours_(and_how_many_O_each_metal_has)": "Zn at 1.89 Å (3 O), Zn at 1.97 Å (4 O), Zn at 2.01 Å (4 O), In at 2.23 Å (4 O)", "from_the_defect_Å": 3.37, "in_the_perfect_film": "Zn at 1.91 Å (4 O), Zn at 1.95 Å (4 O), Zn at 2.03 Å (4 O), In at 2.19 Å (5 O)", "moved_from_there_Å": 0.13, "spin_in_s,_p_and_d": {"r²SCAN": "0.008 0.055 0.000", "LAK": "0.008 0.059 0.000", "HSE06": "0.009 0.056 0.000"}, "isotropic_coupling_MHz": {"r²SCAN": -75, "LAK": -77, "HSE06": -81}, "principal_values_MHz": {"r²SCAN": [-64, -65, -97], "LAK": [-66, -66, -98], "HSE06": [-69, -70, -104]}}, {"nucleus": "¹⁷O of atom 115", "neighbours_(and_how_many_O_each_metal_has)": "Zn at 1.96 Å (4 O), In at 2.09 Å (5 O), Zn at 2.12 Å (5 O), In at 2.19 Å (4 O)", "from_the_defect_Å": 3.59, "in_the_perfect_film": "Zn at 1.96 Å (4 O), In at 2.08 Å (5 O), In at 2.14 Å (5 O), Zn at 2.23 Å (5 O)", "moved_from_there_Å": 0.08, "spin_in_s,_p_and_d": {"r²SCAN": "0.006 0.050 0.000", "LAK": "0.005 0.052 0.000", "HSE06": "0.006 0.051 0.000"}, "isotropic_coupling_MHz": {"r²SCAN": -50.5, "LAK": -50.2, "HSE06": -55.3}, "principal_values_MHz": {"r²SCAN": [-40.4, -40.8, -70.1], "LAK": [-40.3, -41.0, -69.2], "HSE06": [-44.8, -45.1, -76.0]}}, {"nucleus": "⁶⁷Zn of atom 55", "neighbours": "O at 1.94, 2.01, 2.08 and 2.10 Å; nearest metal Zn at 2.89 Å", "from_the_defect_Å": 5.36, "in_the_perfect_film": "O at 1.93, 1.99, 2.09 and 2.14 Å; nearest metal Zn at 2.88 Å", "moved_from_there_Å": 0.05, "spin_in_s,_p_and_d": {"r²SCAN": "0.003 0.002 0.002", "LAK": "0.003 0.002 0.002", "HSE06": "0.003 0.002 0.001"}, "isotropic_coupling_MHz": {"r²SCAN": 13.5, "LAK": 12.2, "HSE06": 11.9}, "principal_values_MHz": {"r²SCAN": [12.7, 13.4, 14.5], "LAK": [11.4, 12.0, 13.2], "HSE06": [11.2, 11.6, 12.8]}}, {"nucleus": "⁶⁷Zn of atom 22", "neighbours": "O at 1.95, 1.96, 2.05, 2.12 and 2.45 Å; nearest metal Zn at 2.87 Å", "from_the_defect_Å": 5.66, "in_the_perfect_film": "O at 1.95, 1.97, 2.03, 2.23 and 2.31 Å; nearest metal Zn at 2.88 Å", "moved_from_there_Å": 0.07, "spin_in_s,_p_and_d": {"r²SCAN": "0.002 0.002 0.002", "LAK": "0.002 0.002 0.002", "HSE06": "0.002 0.002 0.002"}, "isotropic_coupling_MHz": {"r²SCAN": 8.5, "LAK": 7.1, "HSE06": 7.5}, "principal_values_MHz": {"r²SCAN": [7.7, 7.9, 9.7], "LAK": [6.4, 6.6, 8.4], "HSE06": [6.8, 7.0, 8.6]}}, {"nucleus": "¹¹⁵In of atom 7", "neighbours": "O at 2.06, 2.14, 2.14 and 2.27 Å; H at 1.81 Å; nearest metal Zn at 3.00 Å", "from_the_defect_Å": 1.81, "in_the_perfect_film": "O at 2.05, 2.13, 2.14, 2.14 and 2.32 Å; nearest metal Zn at 3.06 Å", "moved_from_there_Å": 0.19, "spin_in_s,_p_and_d": {"r²SCAN": "-0.001 0.004 0.003", "LAK": "-0.002 0.003 0.003", "HSE06": "-0.001 0.004 0.002"}, "isotropic_coupling_MHz": {"r²SCAN": -27.3, "LAK": -36.5, "HSE06": -31.4}, "principal_values_MHz": {"r²SCAN": [-15.3, -32.7, -34.0], "LAK": [-23.7, -42.5, -43.3], "HSE06": [-19.4, -36.6, -38.2]}}], "ESR_pattern's_standard_deviation_mT": {"whole": {"r²SCAN": 640.2, "LAK": 671.2, "HSE06": 692.2}, "without_the_nucleus_that_adds_most": {"r²SCAN": 5.8, "LAK": 5.7, "HSE06": 5.0}}, "run_times": ["r²SCAN single point with spin, and hyperfine couplings, in VASP (150 atoms): 1,357 s on 16 vCPUs (Intel Xeon).", "LAK single point with spin, and hyperfine couplings, in VASP (150 atoms): 963 s on 16 vCPUs (Intel Xeon).", "HSE06 single point with spin, and hyperfine couplings, in VASP (150 atoms): 2,175 s on 32 vCPUs (Intel Xeon)."]}